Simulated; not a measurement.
{"formula": "BaHAsO4·H2O", "space_group": "Pbca", "property": "effective masses", "method": {"name": "r²SCAN without spin–orbit coupling or phonons, as the bare bands' conductivity masses, averaged over each edge's carriers at 300 K", "program": "The DFT code and BoltzTraP2 26.3.1", "known_error": "We have no test on bands as narrow as its holes', whose masses depend strongly on the functional, and whose real carriers often hop as small polarons, while in our tests the electrons' masses of 12 semiconductors were 8% off HSE06's."}, "notes": ["A carrier's mass is the harmonic mean over directions.", "The distance to the next band is the least at one k-point, among the states within 0.1 eV of the edge.", "Values are capped at 50 mₑ. A heavier mass is only rough, and the interpolation's noise can make it far too light.", "Coordinates of k are in the reciprocal axes of the conventional cell.", "The remaining notes are on the crystal's structure and ground state.", "The gap in r²SCAN is typically 20 to 30% too narrow, by our tests."], "structure": {"cell": {"a": 7.811, "b": 8.729, "c": 14.625}, "sites": [["Ba", "8c", 0.1383, 0.1847, 0.0826], ["H", "8c", 0.0471, 0.6745, 0.6329], ["H", "8c", 0.0951, 0.5992, 0.7277], ["H", "8c", 0.2747, 0.2548, 0.3081], ["As", "8c", 0.1513, 0.0602, 0.3866], ["O", "8c", 0.0089, 0.6616, 0.0667], ["O", "8c", 0.0913, 0.6107, 0.8453], ["O", "8c", 0.1196, 0.5964, 0.6617], ["O", "8c", 0.183, 0.5565, 0.4589], ["O", "8c", 0.2135, 0.1609, 0.2872]], "relaxed_in": "r²SCAN", "starting_structure": "a measured one from the Crystallography Open Database"}, "values": {"electron_mass_mₑ": 0.51, "electron_masses_by_direction_mₑ": {"along b": 0.5, "along c": 0.51, "along a": 0.51}, "electron_density_of_states_mass_mₑ": 0.5, "effective_density_of_conduction_states_at_300_K_per_cm3": 8.9e+18, "conduction_bottom_at": "Γ", "distance_to_the_next_conduction_band_eV": 0.54, "hole_mass_mₑ": 14, "hole_masses_by_direction_mₑ": {"along a": 5.8, "along b": 22, "along c": "over 50"}, "hole_density_of_states_mass_mₑ": 18, "effective_density_of_valence_states_at_300_K_per_cm3": 1.9e+21, "valence_top_at": "near k = (0, 0.29, 0.43)", "distance_to_the_next_valence_band_eV": 0.0}, "ground_state": {"method": "r²SCAN", "program": "dft", "energy_above_hull_meV_per_atom": 0, "magnetic_order": "none"}, "notes_on_the_results": {"notes": ["The valence band comes within 0.02 eV of its top at Γ too.", "Holes, whose edge lies at a point near k = (0, 0.29, 0.43): 5.80 mₑ along a, 22.5 along b and 650 along c, with a harmonic mean of 13.7. Their band comes within 0.02 eV of that edge at Γ, where the gap counts as direct. Their density-of-states mass, with all bands and valleys, is 17.8 mₑ. Two bands meet at the edge, to within 5 meV."]}, "run_times": {"this_property": ["r²SCAN single point with band energies, 7 runs (80 atoms, 12 k-points): from 25 s (bands at 1 k-point) to 8.6 min (bands at 320 k-points) on 16 vCPUs (Intel Xeon), summing to 19 min.", "BoltzTraP2, band interpolation and Boltzmann transport (80 atoms, 20 bands, 264 irreducible k-points): 10 s on 4 vCPUs (Intel Xeon).", "Together these used 5.1 vCPU-hours."]}}